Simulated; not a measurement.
{"formula": "TeO2", "space_group": "C2", "property": "surface energy and band edges", "of": {"face": "(1 1 0)", "terminations": ["half a plane of O, with Te at 1.09 Å beneath it as cut", "half a plane of O, with 2 O at 1.52 Å beneath it as cut"]}, "method": {"name": "r²SCAN on a slab", "program": "dft"}, "notes": ["The cut leaves half of one plane on each side, and a face that ends in a whole plane can have very different values.", "The cut breaks 4.2 Te–O (1.85 to 2.44 Å) bonds per nm², for the two new faces together.", "The slab's two sides differ, so its energy and stress are their means, and any pair of numbers is in the order of the terminations.", "The slab is bare and stoichiometric. A learned potential (PET-OMat) chose its cut.", "The values leave out spin–orbit coupling.", "The remaining notes are on the crystal's structure and ground state.", "The gap in r²SCAN is typically 20 to 30% too narrow, by our tests."], "caution": "Some of these results are doubtful; see the notes after them.", "values": {"mean_surface_energy_J_per_m2": null, "ionisation_energy_eV": null, "electron_affinity_eV": null}, "structure": {"cell": {"a": 7.683, "b": 4.657, "c": 5.363, "beta": 95.55}, "sites": [["Te", "4c", 0.1365, 0, 0.2728], ["O", "2a", 0, 0.7901, 0], ["O", "2b", 0, 0.7952, 0.5], ["O", "4c", 0.1959, 0.214, 0.6871]], "relaxed_in": "r²SCAN", "starting_structure": "a calculated one from the Alexandria database", "slab": {"atoms": 72, "thickness_A": 23.9, "surface_cell": {"a": 6.71, "b": 7.27, "gamma": 79.9}}}, "ground_state": {"method": "r²SCAN", "program": "dft", "energy_above_hull_meV_per_atom": 35, "magnetic_order": "none"}, "notes_on_the_results": {"notes": ["As cut, the slab has an electric field inside, from a polar cut or from charge that passes between its sides, and it wasn't relaxed. Another termination of this face needn't have one. Such a field tilts a slab's levels, and makes its energy depend on its thickness. So its figures are unreliable, and none is given as a value.", "The remaining notes are on the crystal's structure and ground state.", "The crystal lies 35 meV per atom above another structure of this formula, a measured one (COD 1520934) in space group P2_12_12_1.", "Another structure of this formula, a measured one (COD 1530871) in space group P4_32_12, lies 34 meV per atom below the crystal."], "on_the_method": {"known_error": "None applies, since it gives no value."}}, "run_times": {"this_property": ["The learned potential PET-OMat, first guess at the structure, which DFT may not use (6 atoms): 8 s on 4 vCPUs (Intel Xeon).", "The learned potential PET-OMat, screening and relaxations of candidate slabs, 4 runs (at most 128 atoms): from 76 s (1 face) to 4.9 min (12 faces) on 16 vCPUs, summing to 10 min.", "r²SCAN relaxation in a fixed cell, 4 runs (12 k-points, cell with vacuum): from 18 s (36 atoms, 7 steps) to 58 s (36 atoms, 10 steps) on 16 vCPUs, summing to 2.3 min.", "r²SCAN single point, 7 runs: from 11 s (6 atoms, 140 k-points) to 40 s (24 atoms, 20 k-points, cell with vacuum) on 4 vCPUs (Intel Xeon), summing to 2.5 min.", "r²SCAN single point, 9 runs: from 11 s (48 atoms, 15 k-points, cell with vacuum) to 3.5 min (42 atoms, 117 k-points, cell with vacuum) on 16 vCPUs, summing to 9.3 min.", "r²SCAN single point with band energies, 2 runs (cell with vacuum): 30 s (36 atoms, 20 k-points, bands at 28 k-points) and 34 s (48 atoms, 15 k-points, bands at 22 k-points) on 16 vCPUs (AMD EPYC).", "r²SCAN single point with band energies, 2 runs (6 atoms, 75 k-points, bands at 1 k-point): 6 s each on 4 vCPUs (Intel Xeon).", "HSE06 single point with band energies (6 atoms, 75 k-points, bands at 2 k-points): 6 s on 16 vCPUs (AMD EPYC).", "HSE06 single point, 2 runs (cell with vacuum): 27 s (24 atoms, 9 k-points) and 75 s (36 atoms, 6 k-points) on 16 vCPUs (Intel Xeon).", "Together these used 6.9 vCPU-hours.", "These runs were for 4 cuts of its faces together."]}}